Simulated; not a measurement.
{"material": "amorphous DyTaO₄ on 4H-SiC", "family": "amorphous insulators on GaN and silicon carbide", "design": {"channel": "4H-SiC", "host": "Dy", "guest": "Ta", "share": 0.5, "nitrogen": 0}, "what": "one cell of amorphous DyTaO₄", "formula": "Dy16Ta16O64", "method": "Quenched from the melt with the learned potential PET-MAD, which also gave the vibrations, and relaxed with its cell in r²SCAN (our DFT code). The gap with vibrations is from one snapshot, so its difference from the gap at rest is noisy. A gap is at Γ. It passes over one filled level for every 20 anions, and up to as many empty ones that are spread over fewer than ten atoms. The optical permittivity is from r²SCAN in VASP.", "check_against_measurements": {"summary": "Barriers for holes were compared with 18 photoemission values from three groups, mostly of simple oxides on GaN. A change of insulator within one group's values was 0.63 eV off, against 1.03 eV for predicting no change, but among the metal oxides alone it was hardly better than predicting no change. Barriers for electrons failed the same check (1.6 eV off, no better than no change), and oxynitrides, the interface's own dipole and the other properties are unchecked.", "properties": {"barrier for holes": {"bar": "missed, with an error in a change of 0.63 eV, where 0.5 was allowed and predicting no change gives 1.03", "least_change_taken_as_resolved": "0.65 eV"}}, "failed": {"barrier for electrons": "an error in a change of 1.63 eV, against a bar of 0.50 and 1.60 for predicting no change"}}, "known_limit": "Against 12 measured cases on GaN and SiC, ten of this method's conduction edges were within about 0.8 eV, as often high as low. MgO's was about 3 eV too low, and that of an oxide of Al and Ti 1.5 eV too high. So a change in the barrier for electrons between insulators was no better than predicting none. Where our DFT code holds a lanthanide's 4f shell in the core, it uses pslibrary's PAW files with an added f projector. That projector was set by agreement with VASP, so a repeat in VASP isn't wholly independent.", "caveats": ["The learned potential treated Dy as Y. DFT has Dy with its 4f shell in the core, so the edges leave out any 4f levels.", "By our own rule, a cell is partly crystallised if its cations' strongest Bragg peak is over half a perfect crystal's. Glassy ones have 0.15 to 0.4 of it, and some lie between.", "The hybrid's gaps of these glasses can miss those of real films by about 2 eV either way. Silica's is 9.9 eV against a measured 8.9 (Afanas'ev and Stesmans, 2000), and MgO's barriers on GaN are 2.3 eV for holes and 0.1 for electrons, against a measured 1.2 and 2.8 (Supardan and colleagues, 2019)."], "quench_ps": 14.1, "partly_crystallised": false, "density_g_cm3": 7.691, "optical_permittivity_zz": 3.819, "gap_ev": {"r2scan": 4.494, "hse06": 5.313, "dielectric_dependent_pbe0": 6.195, "dielectric_dependent_pbe0_with_vibrations": 6.126}, "cations": {"Dy": {"anions_around": 6.875, "median_bond_angstrom": 2.299}, "Ta": {"anions_around": 5.625, "median_bond_angstrom": 1.96}}, "largest_force_left_ev_angstrom": 0.058, "structure_from_learned_potential": {"lattice_angstrom": [[11.307, 0.0, 0.0], [0.0, 11.307, 0.0], [0.0, 0.0, 11.307]], "sites_fractional": [["Dy", 0.5203, 0.3131, 0.3758], ["O", 0.0792, 0.6023, 0.9258], ["O", 0.3233, 0.7619, 0.3264], ["O", 0.3501, 0.2891, 0.8689], ["Dy", 0.1314, 0.4646, 0.563], ["Ta", 0.4815, 0.3987, 0.9039], ["Ta", 0.1042, 0.1314, 0.996], ["Ta", 0.0113, 0.9049, 0.1521], ["O", 0.0553, 0.8575, 0.7505], ["O", 0.5586, 0.5939, 0.4615], ["O", 0.9552, 0.1437, 0.8854], ["Ta", 0.6564, 0.8867, 0.5014], ["O", 0.7807, 0.6136, 0.188], ["O", 0.3258, 0.8894, 0.6134], ["O", 0.5808, 0.5361, 0.8527], ["Ta", 0.6675, 0.5981, 0.3368], ["Ta", 0.5116, 0.1012, 0.1811], ["O", 0.9885, 0.7952, 0.477], ["Dy", 0.3669, 0.0662, 0.8848], ["O", 0.0687, 0.9456, 0.002], ["O", 0.4226, 0.3816, 0.549], ["O", 0.6754, 0.3373, 0.5139], ["O", 0.2804, 0.0657, 0.4462], ["O", 0.069, 0.7465, 0.1875], ["O", 0.6488, 0.1109, 0.8351], ["Dy", 0.9588, 0.9821, 0.4417], ["O", 0.3776, 0.9898, 0.2237], ["O", 0.7515, 0.5608, 0.6929], ["Ta", 0.8387, 0.2864, 0.5222], ["Dy", 0.2275, 0.1113, 0.2633], ["Dy", 0.1961, 0.4458, 0.9341], ["O", 0.7958, 0.2459, 0.033], ["O", 0.1063, 0.9444, 0.3002], ["O", 0.9545, 0.3931, 0.5567], ["Dy", 0.4495, 0.7114, 0.9148], ["Dy", 0.8345, 0.1518, 0.2131], ["O", 0.0244, 0.1072, 0.1483], ["Dy", 0.6117, 0.1834, 0.6533], ["O", 0.3908, 0.1359, 0.6835], ["O", 0.2356, 0.6456, 0.5366], ["Dy", 0.6476, 0.9088, 0.7937], ["O", 0.4006, 0.7806, 0.0835], ["O", 0.1466, 0.2896, 0.2947], ["O", 0.8944, 0.1835, 0.4035], ["O", 0.8092, 0.5173, 0.9666], ["Ta", 0.4387, 0.8276, 0.2344], ["Ta", 0.4081, 0.0255, 0.5315], ["O", 0.3752, 0.518, 0.9597], ["O", 0.7614, 0.0024, 0.4745], ["O", 0.2363, 0.7121, 0.7904], ["O", 0.1606, 0.0744, 0.8337], ["O", 0.8412, 0.9771, 0.8096], ["Ta", 0.0057, 0.016, 0.769], ["O", 0.573, 0.7175, 0.2407], ["Ta", 0.7885, 0.116, 0.9283], ["Dy", 0.7308, 0.4139, 0.1192], ["O", 0.1048, 0.2939, 0.9867], ["O", 0.4572, 0.895, 0.8522], ["O", 0.5136, 0.1489, 0.4814], ["O", 0.0918, 0.4891, 0.1276], ["O", 0.5298, 0.3427, 0.744], ["O", 0.5735, 0.984, 0.6323], ["O", 0.0801, 0.5305, 0.3779], ["O", 0.4961, 0.9042, 0.4349], ["O", 0.0254, 0.6074, 0.6603], ["Ta", 0.3332, 0.3075, 0.6721], ["O", 0.4992, 0.1087, 0.0226], ["Dy", 0.1399, 0.7345, 0.3678], ["Dy", 0.5716, 0.5059, 0.6278], ["Dy", 0.9504, 0.6301, 0.079], ["O", 0.7659, 0.0149, 0.0508], ["Dy", 0.7344, 0.8297, 0.182], ["O", 0.7984, 0.5493, 0.4263], ["O", 0.2065, 0.2828, 0.5782], ["O", 0.8898, 0.8099, 0.0728], ["Ta", 0.7413, 0.6127, 0.8512], ["O", 0.6521, 0.7453, 0.9092], ["O", 0.5877, 0.9481, 0.2117], ["Ta", 0.0477, 0.4113, 0.2631], ["O", 0.2564, 0.1077, 0.0528], ["O", 0.5694, 0.354, 0.0273], ["O", 0.4617, 0.6654, 0.6936], ["O", 0.6425, 0.1966, 0.2437], ["O", 0.8869, 0.7053, 0.835], ["O", 0.8749, 0.9554, 0.255], ["Dy", 0.857, 0.6741, 0.5514], ["O", 0.0077, 0.0584, 0.6163], ["O", 0.6138, 0.452, 0.2702], ["Ta", 0.3189, 0.7304, 0.6485], ["O", 0.8911, 0.3586, 0.2312], ["O", 0.807, 0.2026, 0.6558], ["O", 0.7297, 0.7738, 0.3943], ["O", 0.2465, 0.4451, 0.734], ["O", 0.4052, 0.2153, 0.2531], ["Ta", 0.0515, 0.697, 0.7923], ["O", 0.7163, 0.7996, 0.6335]]}, "structure_after_r2scan": {"lattice_angstrom": [[11.412, 0.24, -0.035], [0.24, 11.02, -0.822], [-0.035, -0.822, 11.258]], "sites_fractional": [["Dy", 0.525, 0.3088, 0.3562], ["O", 0.1107, 0.5767, 0.9133], ["O", 0.3225, 0.7668, 0.3319], ["O", 0.3861, 0.2619, 0.8964], ["Dy", 0.1567, 0.4901, 0.5458], ["Ta", 0.5132, 0.3668, 0.8923], ["Ta", 0.0978, 0.1553, 0.0166], ["Ta", 0.0025, 0.8876, 0.1475], ["O", 0.9934, 0.8556, 0.7484], ["O", 0.5908, 0.6852, 0.5185], ["O", 0.9592, 0.1644, 0.8928], ["Ta", 0.6498, 0.8762, 0.5431], ["O", 0.7831, 0.6153, 0.2417], ["O", 0.3261, 0.9155, 0.6406], ["O", 0.6019, 0.5199, 0.8451], ["Ta", 0.6782, 0.6107, 0.3774], ["Ta", 0.5017, 0.0693, 0.1527], ["O", 0.9941, 0.7973, 0.4821], ["Dy", 0.3402, 0.0597, 0.8568], ["O", 0.068, 0.8276, 0.9855], ["O", 0.4383, 0.4236, 0.5123], ["O", 0.6679, 0.3257, 0.4945], ["O", 0.2776, 0.0296, 0.4428], ["O", 0.0661, 0.7336, 0.1935], ["O", 0.6565, 0.2337, 0.8396], ["Dy", 0.9373, 0.9824, 0.4449], ["O", 0.3759, 0.9774, 0.2184], ["O", 0.7627, 0.5751, 0.7023], ["Ta", 0.8403, 0.3366, 0.492], ["Dy", 0.2358, 0.1195, 0.2893], ["Dy", 0.2309, 0.4118, 0.885], ["O", 0.8172, 0.2529, 0.0629], ["O", 0.0861, 0.9646, 0.2919], ["O", 0.9995, 0.3944, 0.471], ["Dy", 0.4615, 0.6822, 0.911], ["Dy", 0.8269, 0.1456, 0.2171], ["O", 0.9867, 0.0571, 0.0957], ["Dy", 0.6646, 0.1825, 0.6324], ["O", 0.3425, 0.154, 0.6738], ["O", 0.2466, 0.6711, 0.5484], ["Dy", 0.6187, 0.9238, 0.8399], ["O", 0.4055, 0.7342, 0.0917], ["O", 0.0925, 0.2485, 0.2185], ["O", 0.8749, 0.1751, 0.414], ["O", 0.802, 0.5209, 0.985], ["Ta", 0.4388, 0.8116, 0.2408], ["Ta", 0.3993, 0.023, 0.5424], ["O", 0.3929, 0.4987, 0.9201], ["O", 0.7395, 0.0093, 0.514], ["O", 0.2308, 0.7409, 0.8007], ["O", 0.1421, 0.0579, 0.8495], ["O", 0.8223, 0.0609, 0.7519], ["Ta", 0.9939, 0.0279, 0.7554], ["O", 0.5743, 0.7128, 0.2776], ["Ta", 0.7867, 0.1603, 0.9134], ["Dy", 0.7466, 0.4328, 0.1402], ["O", 0.1292, 0.3116, 0.9932], ["O", 0.4349, 0.8598, 0.8276], ["O", 0.4825, 0.1699, 0.5], ["O", 0.9686, 0.4609, 0.155], ["O", 0.5138, 0.3374, 0.7034], ["O", 0.5604, 0.0039, 0.6668], ["O", 0.1205, 0.5252, 0.3527], ["O", 0.5078, 0.9076, 0.4455], ["O", 0.0417, 0.6157, 0.6731], ["Ta", 0.3633, 0.3016, 0.5917], ["O", 0.4957, 0.0549, 0.9864], ["Dy", 0.1448, 0.73, 0.3707], ["Dy", 0.5869, 0.5058, 0.6306], ["Dy", 0.9722, 0.6102, 0.0546], ["O", 0.7382, 0.0277, 0.9746], ["Dy", 0.7367, 0.8105, 0.2233], ["O", 0.7921, 0.5317, 0.4761], ["O", 0.2547, 0.2858, 0.4633], ["O", 0.8715, 0.7865, 0.0902], ["Ta", 0.7479, 0.6144, 0.8672], ["O", 0.647, 0.7528, 0.9208], ["O", 0.5821, 0.9178, 0.1799], ["Ta", 0.0175, 0.3964, 0.2876], ["O", 0.2426, 0.0901, 0.0515], ["O", 0.5842, 0.3823, 0.0393], ["O", 0.4463, 0.6356, 0.7044], ["O", 0.6314, 0.1616, 0.2263], ["O", 0.903, 0.6813, 0.8697], ["O", 0.8622, 0.9573, 0.2587], ["Dy", 0.882, 0.7012, 0.5966], ["O", 0.0296, 0.0628, 0.6105], ["O", 0.6152, 0.464, 0.3018], ["Ta", 0.3315, 0.7526, 0.6757], ["O", 0.8521, 0.3481, 0.2942], ["O", 0.8329, 0.2954, 0.6424], ["O", 0.76, 0.7834, 0.4263], ["O", 0.2518, 0.4062, 0.6914], ["O", 0.4028, 0.2028, 0.2337], ["Ta", 0.0646, 0.7162, 0.8335], ["O", 0.7266, 0.8261, 0.6801]]}, "run_times": ["r²SCAN and HSE06 on the channel's crystal in our DFT code (8 atoms): 8 s on 16 vCPUs (Intel Xeon).", "melt, quench and vibrations of the glass with PET-MAD, 6 runs (96 atoms): 1,437 to 1,904 s each on 4 vCPUs (AMD EPYC).", "r²SCAN relaxation of the glass in our DFT code, 6 runs (96 atoms): 170 to 428 s each on 16 vCPUs (AMD EPYC, Intel Xeon).", "levels of the glass in our DFT code, once with HSE06 and twice with dielectric-dependent PBE0, 6 runs (96 atoms): 178 to 987 s each on 16 vCPUs (AMD EPYC, Intel Xeon).", "melt and quench of the insulator on the channel with PET-MAD, 10 runs (270 atoms): 681 to 1,952 s each on 16 vCPUs (AMD EPYC, Intel Xeon).", "r²SCAN relaxation of the stack in our DFT code, 10 runs (366 atoms): 243 to 495 s each on 16 vCPUs (AMD EPYC, Intel Xeon)."]}